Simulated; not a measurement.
{"formula": "TlScIn2Cl6", "space_group": "R-3", "property": "spin–orbit splittings at the band edges", "method": {"name": "r²SCAN with spin–orbit coupling", "program": "dft", "known_error": "In our tests on 11 semiconductors with no atom heavier than tellurium, r²SCAN's split-off energies were typically 5% under the measured ones (in Carrier and Wei, arXiv:cond-mat/0403409), while its gaps are usually too narrow, and its spin splittings have had only one test against measurement (Sakano et al., arXiv:1205.3005)."}, "notes": ["The bands, and so the gap, were made self-consistent with spin–orbit coupling, with no atom moved.", "The crystal has an inversion, which with time reversal keeps every level twofold, so no band's spins are split.", "Coordinates of k are in the reciprocal axes of the conventional cell.", "The remaining notes are on the crystal's structure and ground state.", "The gap of a halide in r²SCAN+rVV10 is typically 25 to 35% too narrow, by our tests.", "With spin–orbit coupling a gap in r²SCAN+rVV10 is usually too narrow, so it needn't be nearer the real one than the gap without."], "values": {"r²SCAN_gap_without_the_coupling_eV": 3.1, "r²SCAN_gap_with_the_coupling_eV": 2.99, "valence_top_at": "near k = (0, 0.01, 0.85)", "conduction_bottom_at": "zone-boundary point k = (0, 0, 1.5)", "valence_spin_splitting_meV": 0, "valence_spin_splitting_coefficient_α_eV_Å": 0, "conduction_spin_splitting_meV": 0, "conduction_spin_splitting_coefficient_α_eV_Å": 0}, "structure": {"cell": {"a": 8.076, "c": 15.529}, "sites": [["Tl", "3a", 0, 0, 0], ["Sc", "3b", 0, 0, 0.5], ["In", "6c", 0, 0, 0.2577], ["Cl", "18f", 0.0326, 0.2625, 0.5944]], "relaxed_in": "r²SCAN+rVV10", "starting_structure": "a calculated one from the Alexandria database"}, "ground_state": {"method": "r²SCAN+rVV10", "program": "dft", "energy_above_hull_meV_per_atom": 24, "magnetic_order": "none"}, "notes_on_the_results": {"notes": ["Without the coupling, the conduction edge at the zone-boundary point k = (0, 0, 1.5) has three levels within 266 meV. With it, the second pair of levels there lies 316 meV higher than the first, and the third 411 meV higher. The closest fit to one threefold level has a split-off energy of 260 meV. That doesn't count as a value, since without the coupling another level lies 563 meV higher, and the coupling here may be strong enough to mingle the two.", "Without the coupling, the valence edge isn't a threefold level that lies clear of the other bands, so it gets no split-off energy.", "The remaining notes are on the crystal's structure and ground state.", "The crystal's relaxation began in space group R3 with 10 atoms in the primitive cell, and ended within 0.03 Å of the higher symmetry of space group R-3."]}, "run_times": {"this_property": ["r²SCAN single point, 2 runs (10 atoms): 16 s (50 k-points) and 27 s (162 k-points) on 4 vCPUs (Intel Xeon).", "r²SCAN single point with band energies, 3 runs (10 atoms, 50 k-points): from 18 s (bands at 18 k-points) to 37 s (bands at 53 k-points) on 4 vCPUs (Intel Xeon), summing to 74 s.", "r²SCAN+SOC single point with band energies (10 atoms, 50 k-points, with a search for the band edges over many further k-points): 9 s on 16 vCPUs (Intel Xeon).", "Together these used 10 vCPU-minutes."]}}